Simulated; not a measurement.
{"step": "CH3NC(CH3)NCH* + O* → CH3NC(CH3)NC* + OH*", "face": "Co(0001)", "about": "Part of a network of reactions for the thermal atomic layer deposition of Co on itself. The slab was cut from the crystal at rev-vdW-DF2's lattice (a = 2.478, c = 4.003 Å), and is 6.0 Å thick, with its lowest 50% of atoms held. It's a magnet in rev-vdW-DF2, with up to 1.7 μB on an atom, and the learned potentials that proposed its structures take no spin. In rev-vdW-DF2's tests of this slab with Cl, CO and an adatom, a finer k-mesh than the energies' moved an energy of adsorption by up to 0.02 eV (1.2%), a wider cell (where the site was the same) by 0.01 eV (0.7%), and more held layers by 0.02 eV (0.9%), where the percentages are of those energies' mean size. r²SCAN+rVV10 makes the clean slab a stronger magnet than rev-vdW-DF2 does (1.80 μB an atom against 1.67), and can stand apart on it: counted from CH₄ and H₂, it puts a C atom 0.67 eV higher, against at most 0.13 on the pure metals without spin.", "method": "Plane-wave PAW DFT in our DFT code. rev-vdW-DF2 made the structures and vibrations, from starts that learned potentials proposed, and r²SCAN+rVV10, optB88-vdW and RPBE are single points on those structures. optB88-vdW is close kin to rev-vdW-DF2, so their agreement shows little, and RPBE has no dispersion, so it binds large fragments too weakly. A star marks what is adsorbed. Each fragment is alone in its cell on a clean face, where a film that grows is crowded and rough. Energies are electronic, with no zero-point energy unless they say so. The slab is Co64, with its lowest 32 atoms held, in a cell of 0.85 nm² by 25 Å, with a dipole correction. Its k-mesh is 2×2 shifted for structures and 3×3 shifted for energies, which are extrapolated from a Gaussian smearing of 0.2 eV. Each energy had a search for lower electronic states. rev-vdW-DF2's also tested for a magnet, and the other methods have spin only where it found one. Wavenumbers are with the slab held still, so by the reduced mass the stretch of a bond to one of its atoms is too low, by up to about half where that atom is much the lighter. Reactants and products are each at their lowest found, and apart, from runs that aren't among those timed here. Atoms count as bonded within 1.22 times the sum of their covalent radii plus 0.1 Å, and hollows of different stacking aren't told apart.", "search": "The learned potential PET-MAD began 18 scans and 40 guesses with the bonds half made, and refined the lowest, which it also tried at 24 other places. Another learned potential climbed from 32 copies of the lowest tops. DFT tried 4 of the lowest paths, and a lower one may exist. Moves between sites and conformers are taken to be faster than the step. One calculator jumped between all these structures, which is the likely cause of any warning on its trajectory's energy.", "known_errors": ["Against 15 barriers of small molecules on Ru, Rh, Ir and NiAl, derived from measurements (three are those of functionals that match molecular beams, one of them RPBE), the mean absolute error was 0.41 eV (46% of the mean size) in rev-vdW-DF2, 0.50 (55%) in r²SCAN+rVV10, 0.35 (39%) in optB88-vdW and 0.16 (18%) in RPBE. On average rev-vdW-DF2 put the 7 from the gas 0.56 eV (77%) too low, the 5 splittings on the surface 0.29 eV (31%) too low and the 3 recombinations 0.28 eV (22%) too high. In rev-vdW-DF2, 29 differences between them of over 0.2 eV (0.87 on average) were 58% off, and 86% had the right sign. So rev-vdW-DF2 missed our pass mark (0.2 eV and 25%, with differences under 50% off and 85% right in sign). RPBE met it. Trends between faces are barely tested. No measured case had a halogen, a precursor or a large ligand, or was on Mo or a silicide.", "A random 162 steps were searched again on PET-MAD alone, about three times as hard and from another seed. In rev-vdW-DF2 its top was over 0.1 eV lower (about 14% of a typical barrier) in 24, and that much higher in 11. Only 10 of the lower ones were converged saddles that lead to the products, and those were at most 0.5 eV lower.", "As a test of the program alone, VASP made r²SCAN+rVV10 single points on the same structures for 1099 steps of smaller fragments without spin. Its barriers differed from our DFT code's by a mean 0.004 eV (0.6% of their mean size), and by at most 0.03."], "outcome": "The top is a saddle that was converged on DFT's forces, with a negative curvature along its mode. DFT relaxations from its two sides gave the structures before and after it. Those could stop at 0.05 eV/Å, so either may be a shelf and no true minimum.", "top_above_the_reactants_eV": {"rev-vdW-DF2": 1.3, "r²SCAN+rVV10": 1.23, "optB88-vdW": 1.35, "RPBE": 1.32, "range": "0.12 eV, 9% of their mean size (0.12 eV without RPBE)"}, "reaction_energy_eV": {"rev-vdW-DF2": 0.13, "r²SCAN+rVV10": 0.04, "optB88-vdW": 0.1, "RPBE": -0.1, "range": "0.23 eV, of values near zero (0.09 eV without RPBE)", "signs": "differ, but only by RPBE's"}, "rates": {"about": "By transition-state theory, at kT/h over the highest in free energy of the top and the two sides, with no tunnelling, diffusion or count of equivalent paths. Where two fragments meet, a constant is per site, and is to be multiplied by both coverages. The adsorbate's atoms vibrate harmonically on a rigid slab, with imaginary modes and those under 50 cm⁻¹ raised to that, which understates the entropy of what is loosely bound.", "°C": [200, 300, 400], "forward": {"rev-vdW-DF2_zero_point_change_to_the_top_eV": -0.16, "rev-vdW-DF2_prefactor_over_the_top_at_300_°C_per_s": "7.4e+12", "log10_rate_constant_per_s": {"rev-vdW-DF2": [0.6, 2.8, 4.4], "r²SCAN+rVV10": [1.3, 3.4, 4.9], "optB88-vdW": [0.1, 2.4, 4.0], "RPBE": [0.4, 2.6, 4.2], "range": [1.2, 1.0, 0.9], "range_without_RPBE": [1.2, 1.0, 0.9]}}, "backward": {"rev-vdW-DF2_zero_point_change_to_the_top_eV": -0.13, "rev-vdW-DF2_prefactor_over_the_top_at_300_°C_per_s": "3.1e+12", "log10_rate_constant_per_s": {"rev-vdW-DF2": [1.4, 3.3, 4.7], "r²SCAN+rVV10": [1.1, 3.1, 4.5], "optB88-vdW": [0.5, 2.6, 4.1], "RPBE": [-1.2, 1.2, 2.9], "range": [2.6, 2.1, 1.8], "range_without_RPBE": [0.9, 0.7, 0.6]}}}, "in_rev-vdW-DF2": {"apart": {"CH3NC(CH3)NCH*": "C to 2 Co; N to 2 Co; N to 1 Co", "O*": "O to 3 Co", "CH3NC(CH3)NC*": "C to 3 Co; N to 1 Co", "OH*": "O to 3 Co"}, "along_the_path": {"before": {"eV_against_the_top_on_the_structures_mesh": -1.28, "parting_C1–H2_Å": 1.1, "forming_H2–O14_Å": 2.7, "bonded": "C to 2 Co; N to 2 Co; N to 1 Co; O to 3 Co"}, "top": {"eV_against_the_top_on_the_structures_mesh": 0.0, "parting_C1–H2_Å": 1.4, "forming_H2–O14_Å": 1.29, "bonded": "C to 3 Co; N to 1 Co (×2); O to 3 Co"}, "after": {"eV_against_the_top_on_the_structures_mesh": -0.57, "parting_C1–H2_Å": 2.41, "forming_H2–O14_Å": 0.98, "bonded": "C to 3 Co; N to 1 Co (×2); O to 2 Co"}}, "at_the_top": {"bonds_to_the_slab_Å": {"C1–Co(s)": [1.91, 2.0, 2.05], "N3–Co(s)": [1.9], "N9–Co(s)": [2.01], "O14–Co(s)": [1.9, 1.94, 2.06]}, "own_bonds_Å": {"C1–H2": 1.4, "C1–N3": 1.33, "N3–C4": 1.35, "C4–C5": 1.5, "C4–N9": 1.32, "N9–C10": 1.47}, "bader_charge_e": -1.41, "bader_charges_e": {"C1": -0.01, "N3": -1.23, "C4": 1.04, "C5": 0.03, "N9": -1.1, "C10": 0.32, "O14": -1.01}, "work_function_eV": {"clean": 5.21, "with_it": 3.99}, "d_band_centre_of_the_bonded_atoms_when_clean_eV": -1.39, "moment_of_the_cell_μB": {"clean": 106.89, "with_it": 105.42}, "largest_move_of_a_slab_atom_Å": 0.2, "wavenumbers_cm-1": "1541i 57 89 103 132 138 186 216 265 281 300 326 363 427 440 463 524 574 608 794 871 961 1001 1055 1072 1112 1215 1338 1349 1376 1412 1413 1430 1436 1451 1487 2909 2949 2976 3004 3036 3051", "structure_Å": "C1 0.00 0.00 1.37; H2 1.36 -0.06 1.70; N3 -1.08 -0.60 1.87; C4 -2.14 -0.25 2.64; C5 -1.85 0.35 3.98; H6 -2.44 1.27 4.12; H7 -0.79 0.58 4.07; H8 -2.13 -0.34 4.80; N9 -3.34 -0.48 2.16; C10 -4.48 -0.25 3.05; H11 -4.26 -0.55 4.08; H12 -5.35 -0.81 2.69; H13 -4.77 0.82 3.05; O14 2.60 0.02 1.35; Co(s) 0.04 1.40 0.06; Co(s) 1.28 -0.88 0.04; Co(s) -1.16 -0.87 -0.01; Co(s) -3.65 -0.80 0.19; Co(s) 2.58 1.41 0.05; Co(s) 3.78 -0.84 0.07"}}, "run_times": ["a search for a fragment's poses with the learned potential PET-MAD (77 atoms): 620 s on 16 vCPUs (Intel Xeon).", "a search for a step's saddles with the learned potential PET-MAD (78 atoms): 2,130 s on 16 vCPUs (Intel Xeon).", "rev-vdW-DF2 search for a saddle and its ends in our DFT code, with the learned potential PET-MAD choosing the steps, 2 runs (78 atoms): 2,064 to 4,485 s each on 16 vCPUs (AMD EPYC, Intel Xeon).", "rev-vdW-DF2 relaxation of a slab in our DFT code (64 atoms): 82 s on 16 vCPUs (Intel Xeon).", "rev-vdW-DF2 single point on a slab in our DFT code, with a search for lower electronic states, 3 runs (64 to 78 atoms): 125 to 896 s each on 16 vCPUs (AMD EPYC, Intel Xeon).", "r²SCAN+rVV10 single point on a slab in our DFT code, with a search for lower electronic states, 2 runs (64 to 78 atoms): 301 to 996 s each on 16 vCPUs (AMD EPYC, Intel Xeon).", "optB88-vdW single point on a slab in our DFT code, with a search for lower electronic states, 2 runs (64 to 78 atoms): 136 to 234 s each on 16 vCPUs (AMD EPYC).", "RPBE single point on a slab in our DFT code, with a search for lower electronic states, 2 runs (64 to 78 atoms): 103 to 314 s each on 16 vCPUs (AMD EPYC).", "searches for saddles and their ends with a learned potential, and not DFT (78 atoms): 24 s on one shared H100.", "rev-vdW-DF2 force constants of an adsorbate by finite differences in our DFT code, 3 runs (78 atoms): 713 to 929 s each on 16 vCPUs (AMD EPYC)."]}